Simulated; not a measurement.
{"formula": "Li6H4O", "space_group": "Cmcm", "property": "band gap", "method": {"name": "HSE06, without phonons or spin–orbit coupling, but for the values that name the coupling", "program": "dft", "known_error": "In our tests on crystals other than halides to which it gave 4 to 6 eV, HSE06 missed 14 measured band gaps by 0.4 eV on average, nearly always too narrow, and 28 edges of absorption by as much, either way."}, "notes": ["HSE06's band edges were sought on its k-mesh, at points where the ground state's bands lie at or near their edges, and where its own levels pointed to a narrower gap. So a place that symmetry doesn't fix is usually taken from those bands, and is only rough.", "Coordinates of k are in the reciprocal axes of the conventional cell."], "structure": {"cell": {"a": 2.818, "b": 9.38, "c": 13.67}, "sites": [["Li", "4a", 0, 0, 0], ["Li", "4c", 0, 0.2062, 0.25], ["Li", "8f", 0, 0.2739, 0.5909], ["Li", "8f", 0, 0.4337, 0.1704], ["O", "4c", 0, 0.8365, 0.25], ["H", "8f", 0, 0.0944, 0.132], ["H", "8f", 0, 0.3622, 0.0429]], "relaxed_in": "r²SCAN", "starting_structure": "a calculated one from the Alexandria database"}, "values": {"band_gap_eV": 4.8, "gap_type": "indirect", "valence_top_at": "zone-boundary point k = (0.5, 0.5, 0)", "conduction_bottom_at": "zone-boundary point k = (0, 1, 0)", "least_direct_gap_eV": 4.93, "least_direct_gap_at": "near k = (0.42, 0.1, 0)", "band_gap_with_spin_orbit_eV": 4.8}, "ground_state": {"method": "r²SCAN", "program": "dft", "energy_above_hull_meV_per_atom": 55, "band_gap_eV": 4.29, "magnetic_order": "none"}, "notes_on_the_results": {"notes": ["Spin–orbit coupling doesn't change the gap in r²SCAN on this structure, and so is taken not to change HSE06's."]}, "run_times": {"this_property": ["HSE06 single point with band energies (22 atoms, 40 k-points, bands at 8 k-points): 21 s on 16 vCPUs (Intel Xeon).", "r²SCAN+SOC single point with band energies (22 atoms, 54 k-points, with a search for the band edges over many further k-points): 8 s on 16 vCPUs (Intel Xeon).", "Together these used 7.7 vCPU-minutes.", "Of these, the runs added for a study of the band edges with spin–orbit coupling (methods run: r²SCAN+SOC) used 2.1 vCPU-minutes.", "A calculation may also rest on runs that weren't added for it."]}}